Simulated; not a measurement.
{"formula": "Ba2AsF7", "space_group": "C2/c", "property": "infrared spectrum", "method": {"name": "r²SCAN, from the harmonic vibrations at Γ and the Born charges", "program": "dft", "known_error": "In our tests of r²SCAN on 200 measured infrared and Raman lines of 41 crystals, half of the frequencies were within 1.6% and nine in ten within 7%, soft ones worst, but no intensity was compared with a measurement."}, "notes": ["By symmetry, the optical modes are 14Ag + 16Bg, seen in Raman spectra alone; and 13Au + 14Bu, seen in infrared spectra alone.", "Only a few kinds of bond are examined in naming a mode's motion, so it may also stretch others.", "The lines are at their harmonic, transverse frequencies. Stability away from Γ wasn't calculated. Intensities are areas, averaged over directions and for a mole of the formula as it's written. A relative one has the largest as 100, and is null where symmetry forbids the line. Brackets give the direction of the field that is absorbed. Only the main shares of the kinetic energy are given.", "The remaining notes are on the crystal's structure and ground state.", "The gap of a halide in r²SCAN is typically 25 to 35% too narrow, by our tests."], "structure": {"cell": {"a": 13.875, "b": 7.133, "c": 8.829, "beta": 129.64}, "sites": [["Ba", "8f", 0.1944, 0.0449, 0.1006], ["As", "4e", 0, 0.3895, 0.25], ["F", "4e", 0, 0.1363, 0.25], ["F", "8f", 0.0886, 0.344, 0.1452], ["F", "8f", 0.1661, 0.3507, 0.5078], ["F", "8f", 0.1542, 0.1754, 0.7921]], "relaxed_in": "r²SCAN", "starting_structure": "a calculated one from the Alexandria database"}, "values": {"infrared_active_lines": 27, "strongest_line_cm-1": 278, "its_intensity_km_per_mol": 539, "total_intensity_km_per_mol": 2961, "highest_polar_longitudinal_frequency_cm-1": 594, "lines": [{"frequency_cm-1": 32, "symmetry": "Bg", "relative_intensity": null, "raman_active": true, "kinetic_energy": "Ba 51%, F 32%, As 17%"}, {"frequency_cm-1": 54, "symmetry": "Au (∥ b)", "relative_intensity": 0, "raman_active": false, "kinetic_energy": "Ba 87%"}, {"frequency_cm-1": 65, "symmetry": "Bg", "relative_intensity": null, "raman_active": true, "kinetic_energy": "Ba 56%, F 24%, As 20%"}, {"frequency_cm-1": 66, "symmetry": "Ag", "relative_intensity": null, "raman_active": true, "kinetic_energy": "Ba 89%"}, {"frequency_cm-1": 71, "symmetry": "Bu (⊥ b)", "relative_intensity": 16, "raman_active": false, "kinetic_energy": "F 69%, Ba 22%"}, {"frequency_cm-1": 82, "symmetry": "Ag", "relative_intensity": null, "raman_active": true, "kinetic_energy": "Ba 66%, F 18%, As 16%"}, {"frequency_cm-1": 86, "symmetry": "Bu (⊥ b)", "relative_intensity": 13, "raman_active": false, "kinetic_energy": "Ba 73%, F 24%"}, {"frequency_cm-1": 87, "symmetry": "Bg", "relative_intensity": null, "raman_active": true, "kinetic_energy": "Ba 44%, F 42%"}, {"frequency_cm-1": 89, "symmetry": "Bu (⊥ b)", "relative_intensity": 27, "raman_active": false, "kinetic_energy": "F 54%, As 23%, Ba 22%"}, {"frequency_cm-1": 93, "symmetry": "Ag", "relative_intensity": null, "raman_active": true, "kinetic_energy": "Ba 90%"}, {"frequency_cm-1": 98, "symmetry": "Bg", "relative_intensity": null, "raman_active": true, "kinetic_energy": "F 55%, Ba 45%"}, {"frequency_cm-1": 101, "symmetry": "Au (∥ b)", "relative_intensity": 0, "raman_active": false, "kinetic_energy": "Ba 59%, F 33%"}, {"frequency_cm-1": 112, "symmetry": "Au (∥ b)", "relative_intensity": 19, "raman_active": false, "kinetic_energy": "F 42%, Ba 36%, As 22%"}, {"frequency_cm-1": 114, "symmetry": "Bg", "relative_intensity": null, "raman_active": true, "kinetic_energy": "F 71%, As 26%"}, {"frequency_cm-1": 114, "symmetry": "Ag", "relative_intensity": null, "raman_active": true, "kinetic_energy": "F 42%, Ba 35%, As 23%"}, {"frequency_cm-1": 121, "symmetry": "Bu (⊥ b)", "relative_intensity": 23, "raman_active": false, "kinetic_energy": "F 72%, As 16%", "motion": "turns AsF₅ groups"}, {"frequency_cm-1": 129, "symmetry": "Au (∥ b)", "relative_intensity": 0, "raman_active": false, "kinetic_energy": "F 84%", "motion": "turns AsF₅ groups"}, {"frequency_cm-1": 131, "symmetry": "Bu (⊥ b)", "relative_intensity": 3, "raman_active": false, "kinetic_energy": "F 96%", "motion": "bends AsF₅ groups"}, {"frequency_cm-1": 137, "symmetry": "Bg", "relative_intensity": null, "raman_active": true, "kinetic_energy": "F 72%"}, {"frequency_cm-1": 146, "symmetry": "Bg", "relative_intensity": null, "raman_active": true, "kinetic_energy": "F 87%"}, {"frequency_cm-1": 149, "symmetry": "Bu (⊥ b)", "relative_intensity": 25, "raman_active": false, "kinetic_energy": "F 72%, Ba 26%"}, {"frequency_cm-1": 153, "symmetry": "Ag", "relative_intensity": null, "raman_active": true, "kinetic_energy": "F 91%", "motion": "turns AsF₅ groups"}, {"frequency_cm-1": 158, "symmetry": "Bg", "relative_intensity": null, "raman_active": true, "kinetic_energy": "F 85%"}, {"frequency_cm-1": 162, "symmetry": "Bu (⊥ b)", "relative_intensity": 25, "raman_active": false, "kinetic_energy": "F 89%"}, {"frequency_cm-1": 164, "symmetry": "Ag", "relative_intensity": null, "raman_active": true, "kinetic_energy": "F 93%"}, {"frequency_cm-1": 181, "symmetry": "Au (∥ b)", "relative_intensity": 0, "raman_active": false, "kinetic_energy": "F 69%, Ba 30%"}, {"frequency_cm-1": 181, "symmetry": "Bg", "relative_intensity": null, "raman_active": true, "kinetic_energy": "Ba 59%, F 40%"}, {"frequency_cm-1": 201, "symmetry": "Au (∥ b)", "relative_intensity": 50, "raman_active": false, "kinetic_energy": "F 87%"}, {"frequency_cm-1": 210, "symmetry": "Bg", "relative_intensity": null, "raman_active": true, "kinetic_energy": "F 96%"}, {"frequency_cm-1": 212, "symmetry": "Ag", "relative_intensity": null, "raman_active": true, "kinetic_energy": "F 96%"}, {"frequency_cm-1": 212, "symmetry": "Bu (⊥ b)", "relative_intensity": 45, "raman_active": false, "kinetic_energy": "F 88%"}, {"frequency_cm-1": 219, "symmetry": "Au (∥ b)", "relative_intensity": 1, "raman_active": false, "kinetic_energy": "F 99%", "motion": "bends AsF₅ groups"}, {"frequency_cm-1": 220, "symmetry": "Ag", "relative_intensity": null, "raman_active": true, "kinetic_energy": "F 93%"}, {"frequency_cm-1": 233, "symmetry": "Bu (⊥ b)", "relative_intensity": 8, "raman_active": false, "kinetic_energy": "F 96%", "motion": "bends AsF₅ groups"}, {"frequency_cm-1": 238, "symmetry": "Au (∥ b)", "relative_intensity": 1, "raman_active": false, "kinetic_energy": "F 99%", "motion": "bends AsF₅ groups"}, {"frequency_cm-1": 242, "symmetry": "Ag", "relative_intensity": null, "raman_active": true, "kinetic_energy": "F 97%"}, {"frequency_cm-1": 243, "symmetry": "Bu (⊥ b)", "relative_intensity": 63, "raman_active": false, "kinetic_energy": "F 80%"}, {"frequency_cm-1": 246, "symmetry": "Bg", "relative_intensity": null, "raman_active": true, "kinetic_energy": "F 96%"}, {"frequency_cm-1": 269, "symmetry": "Ag", "relative_intensity": null, "raman_active": true, "kinetic_energy": "F 95%", "motion": "bends AsF₅ groups"}, {"frequency_cm-1": 273, "symmetry": "Au (∥ b)", "relative_intensity": 14, "raman_active": false, "kinetic_energy": "F 81%, As 18%"}, {"frequency_cm-1": 278, "symmetry": "Bu (⊥ b)", "relative_intensity": 100, "raman_active": false, "kinetic_energy": "As 51%, F 45%", "motion": "stretches As–F antisymmetrically"}, {"frequency_cm-1": 281, "symmetry": "Bg", "relative_intensity": null, "raman_active": true, "kinetic_energy": "F 93%"}, {"frequency_cm-1": 301, "symmetry": "Ag", "relative_intensity": null, "raman_active": true, "kinetic_energy": "F 79%, As 21%", "motion": "bends AsF₅ groups"}, {"frequency_cm-1": 301, "symmetry": "Au (∥ b)", "relative_intensity": 2, "raman_active": false, "kinetic_energy": "F 85%", "motion": "bends AsF₅ groups"}, {"frequency_cm-1": 309, "symmetry": "Bu (⊥ b)", "relative_intensity": 63, "raman_active": false, "kinetic_energy": "F 69%, As 30%"}, {"frequency_cm-1": 318, "symmetry": "Bg", "relative_intensity": null, "raman_active": true, "kinetic_energy": "F 56%, As 39%", "motion": "stretches As–F antisymmetrically"}, {"frequency_cm-1": 341, "symmetry": "Ag", "relative_intensity": null, "raman_active": true, "kinetic_energy": "F 100%", "motion": "stretches As–F antisymmetrically"}, {"frequency_cm-1": 347, "symmetry": "Bg", "relative_intensity": null, "raman_active": true, "kinetic_energy": "F 76%, As 23%", "motion": "stretches As–F antisymmetrically"}, {"frequency_cm-1": 350, "symmetry": "Bu (⊥ b)", "relative_intensity": 11, "raman_active": false, "kinetic_energy": "F 91%", "motion": "bends AsF₅ groups"}, {"frequency_cm-1": 354, "symmetry": "Bg", "relative_intensity": null, "raman_active": true, "kinetic_energy": "F 93%", "motion": "bends AsF₅ groups"}, {"frequency_cm-1": 374, "symmetry": "Bg", "relative_intensity": null, "raman_active": true, "kinetic_energy": "F 83%, As 17%", "motion": "bends AsF₅ groups"}, {"frequency_cm-1": 377, "symmetry": "Bu (⊥ b)", "relative_intensity": 3, "raman_active": false, "kinetic_energy": "F 99%", "motion": "bends AsF₅ groups"}, {"frequency_cm-1": 381, "symmetry": "Au (∥ b)", "relative_intensity": 1, "raman_active": false, "kinetic_energy": "F 99%", "motion": "stretches As–F antisymmetrically"}, {"frequency_cm-1": 413, "symmetry": "Ag", "relative_intensity": null, "raman_active": true, "kinetic_energy": "F 100%", "motion": "stretches As–F"}, {"frequency_cm-1": 417, "symmetry": "Au (∥ b)", "relative_intensity": 0, "raman_active": false, "kinetic_energy": "F 100%", "motion": "stretches As–F"}, {"frequency_cm-1": 568, "symmetry": "Au (∥ b)", "relative_intensity": 35, "raman_active": false, "kinetic_energy": "F 80%, As 20%", "motion": "stretches As–F"}, {"frequency_cm-1": 570, "symmetry": "Ag", "relative_intensity": null, "raman_active": true, "kinetic_energy": "F 80%, As 20%", "motion": "stretches As–F"}]}, "ground_state": {"method": "r²SCAN", "program": "dft", "energy_above_hull_meV_per_atom": 50, "magnetic_order": "none"}, "notes_on_the_results": {"notes": ["The Born charges, as means over directions and each element's atoms, are 2.68 for Ba, 3.50 for As and −1.27 for F. A line's dipole needn't follow from the mean Born charges, since their principal values run from 2.29 to 4.41 for As and from −2.35 to −0.60 for F."]}, "run_times": {"this_property": ["r²SCAN DFPT Γ-point phonons, permittivity and Born charges with their ground state (20 atoms, 36 k-points, further k-points of its own for the field's response): 83 s on 16 vCPUs (Intel Xeon)."]}}